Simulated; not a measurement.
{"formula": "Tl2Cr2O7", "space_group": "P-1", "property": "relaxed structure and formation energy", "method": {"name": "r²SCAN", "program": "our DFT code", "known_error": "On oxides and halides in our tests, it missed measured formation enthalpies by 0.07 eV per atom and volumes by 1% on average. Its competing phases and elements may have used any of our builds. Put on one zero, their energies agreed within 0.13 meV per atom in nine of ten, but about one magnetic run in fifty ended in another state."}, "notes": ["The values with spin–orbit coupling rest on a further run, with no atom moved. All the others leave it out. In our tests on six compounds, our DFT code and VASP differed by 0.01 eV per atom on average in the coupling's effect on the formation energy.", "The hull is built from a list of measured and predicted phases of these elements, in the same method. Most of those were relaxed by a learned potential and then loosely by DFT, which in a few left the potential's cell as it was.", "In our tests the cohesive energies of 22 transition metals missed by 0.4 eV per atom on average, and a compound carries its elements' errors in proportion.", "Without spin–orbit coupling, which lowers free atoms of Tl, Pb, Bi and Po, the cohesive energy is too high.", "A label such as Tl1 counts that element's sites, in the structure's order.", "The formation energy is relative to hcp Tl, antiferromagnetic bcc Cr and O₂ molecules.", "The gap in r²SCAN is typically 20 to 30% too narrow, by our tests."], "structure": {"cell": {"a": 7.302, "b": 7.454, "c": 7.689, "alpha": 109.15, "beta": 91.57, "gamma": 109.14}, "sites": [["Tl", "2i", 0.1204, 0.0077, 0.2539], ["Tl", "2i", 0.3098, 0.5848, 0.7331], ["Cr", "2i", 0.1973, 0.5149, 0.247], ["Cr", "2i", 0.4205, 0.1243, 0.7785], ["O", "2i", 0.025, 0.3291, 0.0949], ["O", "2i", 0.1006, 0.6575, 0.3887], ["O", "2i", 0.2652, 0.1551, 0.6473], ["O", "2i", 0.3117, 0.425, 0.3618], ["O", "2i", 0.3249, 0.0871, 0.9549], ["O", "2i", 0.365, 0.6533, 0.1344], ["O", "2i", 0.4816, 0.9338, 0.6656]], "relaxed_in": "r²SCAN", "before_relaxation": {"source": "a measured one from the Crystallography Open Database", "space_group": "P-1", "cell": {"a": 7.315, "b": 7.401, "c": 7.667, "alpha": 109.94, "beta": 90.46, "gamma": 108.07}, "sites": [["Tl", "2i", 0.1179, 0.0127, 0.2539], ["Tl", "2i", 0.308, 0.5828, 0.75], ["Cr", "2i", 0.2014, 0.5252, 0.2507], ["Cr", "2i", 0.4159, 0.1115, 0.7712], ["O", "2i", 0.0386, 0.3378, 0.0947], ["O", "2i", 0.0913, 0.6641, 0.3917], ["O", "2i", 0.2613, 0.1503, 0.6493], ["O", "2i", 0.315, 0.4361, 0.3683], ["O", "2i", 0.3213, 0.074, 0.9512], ["O", "2i", 0.3664, 0.6719, 0.1439], ["O", "2i", 0.4709, 0.9152, 0.6532]]}}, "values": {"formation_energy_eV_per_atom": -1.629, "energy_above_hull_meV_per_atom": 0, "cohesive_energy_eV_per_atom": 4.45, "band_gap_eV": 2.28, "gap_is_direct": false, "least_direct_gap_eV": 2.34, "density_g_per_cm3": 5.62, "volume_Å3_per_atom": 16.78, "magnetic_order": "none", "formation_energy_with_spin_orbit_eV_per_atom": -1.594, "band_gap_with_spin_orbit_eV": 2.26, "least_direct_gap_with_spin_orbit_eV": 2.31, "dimensions_of_bonding": 3, "is_polar": false, "nearest_neighbours_Å": {"Cr–O": 1.61, "Tl–O": 2.71}, "neighbours": {"Tl1": "9 O at 2.78 to 3.33 Å [1 more O at 3.55 Å]", "Tl2": "9 O at 2.71 to 3.30 Å [1 more O at 3.53 Å]", "Cr1 and Cr2": "4 O at 1.61 to 1.78 Å [CrO₄ tetrahedron, uneven bonds]", "O1 and O3": "1 Cr at 1.61 to 1.62 Å and 3 Tl at 2.88 to 3.27 Å", "O2 and O5": "1 Cr at 1.61 Å and 2 Tl at 2.88 to 3.22 Å", "O4": "1 Cr at 1.63 Å and 3 Tl (1 at 2.71, 1 at 2.78 and 1 at 2.90 Å)", "O6": "2 Cr at 1.77 and 1.78 Å (132° apart) and 1 Tl at 2.95 Å", "O7": "1 Cr at 1.61 Å and 2 Tl at 2.72 and 2.81 Å"}, "shortest_distances_of_other_pairs_Å": {"Cr–Cr": 3.24, "Tl–Cr": 3.55}, "lowest_mixture_of_other_formulas": [{"formula": "TlCrO4", "space_group": "Pnma", "share_of_atoms": 0.409, "formation_energy_eV_per_atom": -1.513, "structure_is_from": "the Materials Project"}, {"formula": "Tl2CrO4", "space_group": "C2/m", "share_of_atoms": 0.318, "formation_energy_eV_per_atom": -1.543, "structure_is_from": "the Materials Project"}, {"formula": "TlCr3O8", "space_group": "C2/m", "share_of_atoms": 0.273, "formation_energy_eV_per_atom": -1.878, "structure_is_from": "the Materials Project"}], "energy_above_that_mixture_meV_per_atom": -7}, "measured": ["Measured at an unlisted temperature: a = 7.315 Å, b = 7.401 Å, c = 7.667 Å, α = 109.94°, β = 90.46° and γ = 108.07° (Zeitschrift für Kristallographie 219, 259, 2004; COD 8103862). The relaxed volume is 0.3% larger. In the measured cell, the relaxed fractional coordinates put every atom within 0.14 Å of its measured place.", "Measured: density 5.5 g/cm³.", "Measured: volume 16.72 Å³/atom (diffraction)."], "notes_on_the_results": {"notes": ["DFT reaches this structure both by itself and after a learned potential has taken the relaxation's first steps. No distortion of lower symmetry was looked for, except any that an order of spins or orbitals brings, so the crystal may be unstable against one.", "Through its 9 O, Tl1 shares faces with 2 Tl, edges with 3 Tl and 2 Cr, and corners with 4 Tl and 5 Cr. Through its 9 O, Tl2 shares a face with 1 Tl, edges with 4 Tl and 3 Cr, and corners with 4 Tl and 4 Cr. Through its 4 O, Cr1 shares edges with 3 Tl, and corners with 4 Tl and 1 Cr (Cr–O–Cr 132°). Through its 4 O, Cr2 shares edges with 2 Tl, and corners with 5 Tl and 1 Cr (Cr–O–Cr 132°).", "Learned potentials relaxed some other structures of this formula and put them higher, and DFT didn't calculate them. The nearest is in space group Fd-3m, and is estimated to lie about 115 meV per atom higher.", "The relaxed crystal is itself among the listed phases, one from the Materials Project, and the Materials Project or the COD lists a sample in its space group.", "No moments survive from a start with parallel spins.", "The band gap is indirect, from a point near k = (0.4, −0.33, 0.15) to the zone-boundary point k = (0.5, −0.5, 0.5). The least direct gap lies at a point near k = (0.43, −0.35, 0.22). Here k is in the reciprocal axes of the conventional cell."]}, "run_times": {"relaxation_and_ground_state": ["The learned potential PET-OMat, first guess at the structure, which DFT may not use (22 atoms): 11 s on 4 vCPUs (Intel Xeon).", "Our DFT code, r²SCAN single point, 2 runs (22 atoms, spin-polarised): 12 s (3×3×3 k-mesh) and 12 s (36 k-points) on 16 vCPUs (AMD EPYC).", "Our DFT code, r²SCAN single point (22 atoms, 18 k-points): 10 s on 4 vCPUs (AMD EPYC).", "Our DFT code, r²SCAN relaxation, 5 runs (22 atoms): from 7 s (18 k-points, 3 steps) to 22 s (120 k-points, 2 steps) on 16 vCPUs (AMD EPYC), summing to 70 s.", "Our DFT code, r²SCAN single point with band energies, 4 runs (22 atoms, 36 k-points): from 9 s (bands at 15 k-points) to 18 s (bands at 126 k-points) on 16 vCPUs (AMD EPYC), summing to 49 s.", "Our DFT code, r²SCAN+SOC single point with band energies (22 atoms, 18 k-points, bands at 14 k-points): 21 s on 16 vCPUs (AMD EPYC).", "Together these used 45 vCPU-minutes."]}}